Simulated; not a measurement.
{"material": "amorphous Si₆₅H₃₅ at 1.953 g/cm³", "family": "covalent amorphous films", "design": {"base": "Si", "second": "H", "second_percent": 35, "third": null, "third_percent": 0, "fourth": null, "fourth_percent": 0, "packing": 91}, "nominal_atomic_percent": {"H": 35.0, "Si": 65.0}, "method": "One cell of this glass, which learned potentials quenched from the melt and DFT then relaxed. One cell's values scatter about the glass's. Springs hindered gas molecules from forming while it was hot, and where there is Si they also hinder any O from bonding to C or H. The density is an input. So fast a quench leaves far more dangling bonds than a real film has, and the composition may really crystallise or unmix. VASP then calculated the cells in r²SCAN+rVV10 at one k-point, without spin. A learned potential proposes how the ions follow a strain or a field, and directions in which it slides are pinned. That can leave one cell's modulus a fifth too high. The moduli are Voigt's averages, an upper bound. Neighbours are counted within 0.4 Å of the sum of their covalent radii but not across four-membered rings, and their means are over the atoms other than hydrogen. The mean bond length averages each kind of bond's median, and leaves out bonds to hydrogen. The formation energy is from the elements' crystals and molecules, with no correction. The electrons' responses are plain r²SCAN's. The spectrum is of independent electrons on a finer mesh, with the empty bands raised by HSE06's shift. The index is at 633 nm, from ε∞ in a finite field, with that spectrum's dispersion.", "check_against_measurements": {"summary": "Against measurements on deposited films, at their measured densities, this method's mean error, and its root-mean-square error in a change, were: Young's modulus 15% high and 31% (9 cases, and 4 with no value); index 31% high and 76% (10 cases, and 7 with no value); dielectric constant κ 4% low and 23% (13 cases, and 1 with no value). Over amorphous materials of all sorts, they were 1% high and 2% for 50 bond lengths, and 1% high and 13% for 53 coordination numbers. The index did no better than predicting no change. No formation energy or thermal conductivity was compared.", "properties": {"Young's modulus": {"bar": "missed, with an error in a change of 31%, against a bar of 22% and 143% for predicting no change", "least_change_taken_as_resolved": "37%"}, "dielectric constant κ": {"bar": "missed, with an error in a change of 23%, against a bar of 15% and 40% for predicting no change", "least_change_taken_as_resolved": "27%"}, "mean bond length": {"bar": "missed, with an error in a change of 2.7% among films, against a bar of 2% and 22% for predicting no change", "least_change_taken_as_resolved": "4%"}, "mean coordination number": {"bar": "missed, with an error in a change of 13% (15% among films), against a bar of 10% and 69% for predicting no change", "least_change_taken_as_resolved": "17%"}}, "failed": {"refractive index": "an error in a change of 76%, against a bar of 3.5% and 18% for predicting no change"}}, "atoms_in_the_cell": {"H": 46, "Si": 86}, "density_g_per_cm3": 1.953, "youngs_modulus_gpa": 67.395, "mean_coordination": 3.988, "mean_bond_length_angstrom": 2.349, "formation_energy_ev_per_atom": 0.2, "pressure_gpa": 0.952, "bulk_modulus_gpa": 48.492, "shear_modulus_gpa": 26.568, "hse06_gap_between_levels_at_gamma_ev": 0.165, "failures": ["It gave no response to a field. Its gap in r²SCAN is under 0.25 eV, which is too narrow for a finite field."], "structure_from_the_learned_potential": {"cubic_cell_side_angstrom": 12.792, "positions_angstrom": {"H": [[5.163, 3.175, 2.279], [11.421, 8.624, 4.404], [5.38, 2.789, 12.371], [9.955, 8.132, 6.726], [9.113, 5.167, 4.808], [12.411, 3.873, 7.553], [7.545, 0.746, 10.076], [1.972, 7.132, 8.295], [5.932, 2.803, 9.297], [12.426, 6.4, 9.479], [8.658, 4.152, 10.533], [5.949, 10.836, 10.277], [10.187, 4.33, 2.693], [6.8, 0.733, 2.824], [8.558, 0.582, 1.417], [6.681, 8.825, 3.658], [12.027, 8.496, 6.444], [12.433, 6.192, 11.87], [9.754, 1.129, 4.875], [10.833, 3.75, 12.271], [1.243, 4.202, 1.901], [7.467, 11.532, 5.833], [10.343, 2.019, 10.543], [10.817, 10.107, 7.441], [8.137, 11.398, 2.682], [11.469, 8.697, 8.653], [8.386, 3.81, 0.779], [4.425, 0.664, 2.667], [11.19, 8.509, 10.965], [9.525, 7.324, 3.912], [5.449, 0.756, 5.931], [8.102, 2.359, 5.234], [4.203, 11.698, 4.666], [10.862, 4.595, 8.453], [8.17, 0.27, 8.047], [3.181, 2.622, 0.439], [5.721, 12.673, 9.339], [11.035, 5.366, 6.403], [10.604, 3.116, 6.459], [7.836, 5.851, 7.137], [12.15, 5.573, 1.466], [5.648, 10.459, 4.881], [1.062, 8.894, 7.753], [10.381, 5.435, 11.828], [10.345, 6.897, 9.112], [7.658, 2.801, 11.287]], "Si": [[5.409, 10.732, 1.646], [9.024, 7.044, 9.779], [2.959, 12.031, 5.384], [0.492, 6.486, 10.688], [12.654, 11.979, 6.433], [2.649, 5.077, 1.978], [5.68, 0.262, 1.969], [1.04, 8.247, 2.017], [3.232, 11.696, 7.735], [11.298, 0.69, 0.059], [8.634, 10.647, 5.562], [11.599, 0.38, 2.349], [1.224, 1.056, 2.165], [4.972, 7.536, 6.647], [3.405, 5.274, 12.568], [4.215, 9.458, 7.984], [5.167, 2.182, 6.282], [11.299, 3.819, 3.546], [4.604, 6.303, 8.717], [2.079, 4.739, 10.656], [3.466, 3.08, 4.995], [5.924, 8.068, 11.67], [7.887, 5.068, 9.656], [7.537, 1.34, 11.427], [4.281, 0.252, 9.342], [2.501, 8.763, 0.219], [5.812, 9.453, 9.739], [11.897, 7.003, 1.812], [9.291, 10.709, 9.962], [6.003, 5.958, 10.538], [5.563, 1.104, 12.58], [9.015, 0.33, 0.024], [8.363, 8.428, 1.994], [7.072, 9.538, 0.372], [5.381, 9.563, 3.733], [7.663, 5.357, 4.501], [10.166, 3.439, 7.835], [7.372, 6.317, 2.415], [9.484, 12.553, 8.534], [3.407, 10.923, 0.431], [11.29, 9.52, 9.867], [10.772, 1.598, 9.18], [1.161, 6.245, 5.563], [1.015, 12.037, 8.518], [8.786, 10.904, 12.24], [0.391, 1.479, 9.162], [11.998, 2.878, 12.546], [10.813, 10.192, 0.364], [4.281, 7.319, 0.415], [8.008, 9.005, 9.02], [0.449, 10.239, 3.003], [4.662, 2.458, 8.587], [3.338, 4.403, 8.652], [2.28, 1.55, 12.703], [0.999, 2.701, 11.113], [2.267, 4.366, 6.569], [9.281, 6.415, 11.997], [2.959, 7.885, 9.116], [11.008, 7.281, 3.933], [3.736, 12.765, 11.693], [10.205, 7.973, 0.645], [1.388, 11.61, 1.387], [2.136, 6.844, 3.51], [7.175, 6.979, 6.113], [7.074, 3.351, 5.66], [11.792, 5.515, 5.139], [10.986, 1.638, 4.203], [0.475, 10.598, 10.316], [12.607, 11.526, 12.374], [4.375, 4.143, 3.1], [0.074, 1.335, 5.545], [1.18, 10.493, 5.177], [8.02, 4.23, 7.572], [0.715, 8.495, 6.372], [0.629, 2.838, 7.242], [7.678, 5.09, 0.465], [11.075, 10.903, 2.564], [8.568, 8.674, 6.765], [1.606, 8.551, 10.875], [8.959, 10.32, 3.309], [5.08, 6.428, 2.616], [2.101, 1.229, 4.381], [5.557, 4.478, 12.282], [0.068, 3.134, 1.904], [4.164, 7.664, 4.368], [10.464, 11.391, 6.786]]}}, "structure_relaxed_by_dft": {"cubic_cell_side_angstrom": 12.792, "positions_angstrom": {"H": [[5.178, 3.133, 2.264], [11.43, 8.627, 4.367], [5.28, 2.381, 0.037], [9.905, 8.152, 6.719], [9.099, 5.184, 4.876], [12.407, 3.91, 7.516], [7.492, 0.325, 10.177], [1.95, 7.16, 8.294], [5.945, 2.8, 9.266], [12.415, 6.391, 9.482], [8.584, 4.171, 10.564], [5.988, 10.975, 10.222], [10.103, 4.395, 2.741], [6.793, 0.598, 2.951], [8.564, 0.655, 1.438], [6.751, 8.811, 3.726], [12.01, 8.536, 6.407], [12.438, 6.17, 11.892], [9.762, 1.117, 4.921], [10.831, 3.776, 12.31], [1.265, 4.201, 1.988], [7.47, 11.604, 5.79], [10.351, 1.997, 10.593], [10.782, 10.097, 7.435], [8.134, 11.391, 2.632], [11.488, 8.72, 8.621], [8.462, 3.858, 0.664], [4.404, 0.592, 2.667], [11.214, 8.491, 10.942], [9.518, 7.328, 3.917], [5.446, 0.798, 5.933], [8.056, 2.359, 5.218], [4.223, 11.698, 4.68], [10.873, 4.583, 8.482], [8.166, 0.28, 8.068], [3.242, 2.723, 0.339], [5.708, 12.74, 9.267], [10.998, 5.43, 6.446], [10.591, 3.111, 6.486], [8.057, 5.841, 7.053], [12.145, 5.544, 1.46], [5.627, 10.442, 4.896], [1.054, 8.952, 7.763], [10.417, 5.456, 11.748], [10.308, 6.948, 9.016], [7.536, 2.61, 10.956]], "Si": [[5.389, 10.63, 1.688], [9.012, 7.041, 9.744], [2.969, 12.058, 5.374], [0.481, 6.484, 10.698], [12.64, 11.998, 6.417], [2.639, 5.091, 1.903], [5.692, 0.111, 2.074], [1.029, 8.231, 2.024], [3.209, 11.739, 7.723], [11.317, 0.712, 0.09], [8.619, 10.689, 5.536], [11.64, 0.392, 2.385], [1.259, 1.032, 2.121], [4.957, 7.564, 6.661], [3.537, 5.195, 12.503], [4.191, 9.511, 7.984], [5.14, 2.222, 6.277], [11.228, 3.853, 3.57], [4.623, 6.362, 8.756], [2.092, 4.747, 10.664], [3.447, 3.128, 4.957], [5.883, 8.2, 11.674], [7.815, 5.093, 9.677], [7.498, 1.192, 11.374], [4.257, 0.283, 9.344], [2.502, 8.729, 0.228], [5.795, 9.574, 9.741], [11.896, 6.973, 1.812], [9.303, 10.702, 9.976], [6.015, 6.123, 10.603], [5.615, 0.917, 12.686], [9.028, 0.377, 0.049], [8.383, 8.398, 1.987], [7.098, 9.554, 0.389], [5.411, 9.495, 3.772], [7.662, 5.366, 4.49], [10.147, 3.434, 7.868], [7.392, 6.272, 2.363], [9.485, 12.551, 8.545], [3.42, 10.872, 0.409], [11.306, 9.515, 9.857], [10.761, 1.604, 9.211], [1.15, 6.274, 5.567], [0.992, 12.052, 8.515], [8.812, 10.93, 12.274], [0.389, 1.502, 9.167], [12.006, 2.915, 12.598], [10.847, 10.199, 0.367], [4.274, 7.274, 0.397], [7.979, 9.018, 9.032], [0.428, 10.223, 3.005], [4.652, 2.484, 8.585], [3.357, 4.444, 8.668], [2.335, 1.599, 12.724], [1.005, 2.7, 11.137], [2.286, 4.408, 6.574], [9.321, 6.44, 11.966], [2.949, 7.914, 9.115], [11.005, 7.273, 3.926], [3.715, 12.746, 11.704], [10.238, 7.984, 0.628], [1.438, 11.588, 1.415], [2.137, 6.825, 3.495], [7.133, 7.045, 6.039], [7.065, 3.379, 5.674], [11.766, 5.525, 5.179], [10.966, 1.654, 4.216], [0.479, 10.615, 10.325], [12.636, 11.538, 12.396], [4.362, 4.126, 3.024], [0.09, 1.364, 5.533], [1.187, 10.512, 5.168], [8.019, 4.303, 7.568], [0.705, 8.532, 6.384], [0.636, 2.869, 7.245], [7.668, 5.097, 0.34], [11.069, 10.923, 2.571], [8.523, 8.719, 6.76], [1.598, 8.555, 10.883], [8.944, 10.313, 3.283], [5.103, 6.389, 2.615], [2.109, 1.245, 4.339], [5.669, 4.333, 12.02], [0.061, 3.121, 1.999], [4.166, 7.617, 4.381], [10.453, 11.39, 6.783]]}}, "run_times": ["melt and quenches on learned NEPs in LAMMPS, and an anneal on PET-MAD-S 1.6, 6 runs (131 to 132 atoms): 4,060 to 4,914 s each on 4 vCPUs (Intel Xeon).", "r²SCAN+rVV10 relaxation in VASP, 6 runs (131 to 132 atoms): 301 to 1,218 s each on 16 vCPUs (AMD EPYC, Intel Xeon).", "r²SCAN response to a field in VASP, 2 runs (131 to 132 atoms): 614 to 649 s each on 16 vCPUs (Intel Xeon).", "r²SCAN+rVV10 force constants in VASP, 2 runs (131 to 132 atoms): 274 to 323 s each on 16 vCPUs (Intel Xeon).", "r²SCAN+rVV10 elastic constants in VASP, 6 runs (131 to 132 atoms): 488 to 1,387 s each on 16 vCPUs (AMD EPYC, Intel Xeon).", "HSE06 levels in VASP, 4 runs (131 to 132 atoms): 85 to 239 s each on 16 vCPUs (AMD EPYC, Intel Xeon).", "r²SCAN optical spectrum in VASP, 4 runs (131 to 132 atoms): 256 to 439 s each on 16 vCPUs (AMD EPYC).", "r²SCAN response to a field in VASP, with no result, 2 runs: 41 to 86 s each on 16 vCPUs (AMD EPYC)."]}